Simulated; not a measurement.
{"formula": "ScHfN2", "space_group": "R-3m", "property": "electric field gradients and quadrupole couplings", "method": {"name": "r²SCAN", "program": "dft", "known_error": "In our tests on 74 crystals, 83 quadrupole couplings of various elements lay typically 10% from the measured ones, and within 25% four times in five, though small ones can be far off."}, "notes": ["The gradients are for atoms at rest. Vzz is the tensor's principal value of largest size. A coupling is the size of eQVzz/h, for the isotope's tabulated quadrupole moment Q (Stone, IAEA, INDC(NDS)-0833, 2021).", "Spin–orbit coupling is left out, which can move the gradients at and beside Hf. In our tests it moved some heavy elements' by next to nothing, and Bi's in Bi₂Se₃ by over half."], "caution": "Some of these results are doubtful; see the notes after them.", "structure": {"cell": {"a": 3.188, "c": 15.632}, "sites": [["Sc", "3a", 0, 0, 0], ["Hf", "3b", 0, 0, 0.5], ["N", "6c", 0, 0, 0.2484]], "relaxed_in": "r²SCAN", "starting_structure": "a calculated one, made by putting other elements into a structure from the Materials Project or the Crystallography Open Database and relaxing it with the learned potential PET-OMat"}, "values": {"sites": {"Sc": {"Vzz_1e21_V_per_m2": 0.02}, "Hf": {"Vzz_1e21_V_per_m2": 0.39, "asymmetry": 0.0, "isotope": "177Hf", "quadrupole_coupling_size_MHz": 32.2, "highest_NQR_line_MHz": 6.89}, "N": {"Vzz_1e21_V_per_m2": -0.01}}}, "ground_state": {"method": "r²SCAN", "program": "dft", "energy_above_hull_meV_per_atom": 0, "magnetic_order": "none"}, "notes_on_the_results": {"notes": ["At Hf and N, a coarser mesh of k-points may change the gradient by up to a quarter, or by 0.04 × 10²¹ V/m² where it is small.", "At Sc the asymmetry comes out as 0.00, with Vzz along c, and 45Sc's coupling and highest NQR line as 0.105 and 0.022 MHz. Only Vzz is given as a value, and it shows only that the gradient is near zero, since in a metal so small a one may be mostly the k-mesh's noise.", "At N the asymmetry comes out as 0.00, and 14N's coupling and highest NQR line as 0.0061 and 0.0046 MHz. Only Vzz is given as a value, and it shows only that the gradient is near zero, since in a metal so small a one may be mostly the k-mesh's noise."]}, "run_times": {"this_property": ["r²SCAN single point with electric field gradients (4 atoms, 23,328 k-points): 12 s on 16 vCPUs (AMD EPYC).", "r²SCAN single point with electric field gradients (4 atoms, 8,788 k-points): 21 s on 4 vCPUs (AMD EPYC).", "Together these used 4.6 vCPU-minutes."]}}